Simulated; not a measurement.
{"formula": "CrSnRuO6", "space_group": "P4_2nm", "property": "electronic permittivity and Born charges", "method": {"name": "HSE06 perturbation theory, with the ions held, on the structure from r²SCAN+U (U = 1 eV on Cr), in its magnetic order", "program": "dft", "known_error": "In our tests of HSE06 on 15 magnetic insulators, beside four in which it gave no value or didn't finish, the electronic permittivity was typically 6% from the measured one, and no crystal's mean error was much over 10%, except in two compounds of Eu, whose values were 20 and 51% too high, but no tested crystal had a moment on a 4d or 5d metal."}, "notes": ["The indices and the reflectance, at normal incidence, hold well below the gap and above the vibrations, and the polarisability is by Clausius and Mossotti's relation. A single permittivity is a mean over directions, and the single index and the reflectance follow from the mean electronic permittivity. The principal indices are listed lowest first, and the birefringence is their spread.", "Tensors have x along a and y in the plane of a and b, and a Born tensor is that of the atom at its site's listed position, with a row for each direction of the field. An element's sites are numbered in the structure's order.", "The structure's stability wasn't tested in HSE06.", "The values leave out spin–orbit coupling.", "The remaining notes are on the crystal's structure and ground state.", "The magnetic orders were compared without spin–orbit coupling, which is strong on Ru, and can change which is lowest.", "r²SCAN+U can choose the wrong magnetic order, or give one to a crystal that really has none."], "caution": "Some of these results are doubtful; see the notes after them.", "structure": {"cell": {"a": 4.614, "c": 9.216}, "sites": [["Cr", "2a", 0, 0, 0], ["Sn", "2a", 0, 0, 0.3306], ["Ru", "2a", 0, 0, 0.6644], ["O", "4c", 0.1857, 0.1857, 0.8306], ["O", "4c", 0.1974, 0.1974, 0.506], ["O", "4c", 0.199, 0.199, 0.1598]], "relaxed_in": "r²SCAN+U (U = 1 eV on Cr)", "starting_structure": "a calculated one from the Alexandria database"}, "values": {"electronic_permittivity": 6.8, "refractive_index": 2.61, "principal_refractive_indices": [2.536, 2.536, 2.746], "birefringence": 0.21, "reflectance_below_the_gap": 0.199, "electronic_polarisability_Å3_per_formula_unit": 15.4, "electronic_permittivity_tensor": [[6.43, 0, 0], [0, 6.43, 0], [0, 0, 7.54]], "born_charges_e": [{"site": "Cr", "mean": 3.6, "tensor": [[3.3, -0.67, 0], [-0.67, 3.3, 0], [0, 0, 4.21]]}, {"site": "Sn", "mean": 4.97, "tensor": [[4.73, -0.79, 0], [-0.79, 4.73, 0], [0, 0, 5.45]]}, {"site": "Ru", "mean": 6.84, "tensor": [[6.44, -0.78, 0], [-0.78, 6.44, 0], [0, 0, 7.65]]}, {"site": "O1", "mean": -2.61, "tensor": [[-2.17, -1.04, -0.56], [-1.04, -2.17, -0.56], [-0.77, -0.77, -3.5]]}, {"site": "O2", "mean": -2.52, "tensor": [[-2.18, -1.03, 1.0], [-1.03, -2.18, 1.0], [0.47, 0.47, -3.21]]}, {"site": "O3", "mean": -2.57, "tensor": [[-2.89, -1.73, 0.07], [-1.73, -2.89, 0.07], [-0.22, -0.22, -1.95]]}]}, "ground_state": {"method": "r²SCAN+U", "program": "dft", "energy_above_hull_meV_per_atom": 39, "magnetic_order": "ferrimagnetic"}, "notes_on_the_results": {"notes": ["Where the gap without exact exchange is narrow or closed, as it is here, HSE06's electronic permittivity can be far off.", "The remaining notes are on the crystal's structure and ground state.", "The crystal has moments on Ru, which has no U, and in our tests on such compounds so narrow a gap in r²SCAN+U was typically a seventh of HSE06's."]}, "run_times": {"this_property": ["HSE06 single point (18 atoms, 75 k-points, spin-polarised): 3.0 min on 16 vCPUs (AMD EPYC).", "HSE06 DFPT permittivity and Born charges with their ground state (18 atoms, 75 k-points, further k-points of its own for the field's response, spin-polarised): 5.4 min on 32 vCPUs (Intel Xeon).", "Together these used 3.7 vCPU-hours."]}}